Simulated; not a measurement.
{"formula": "Pd5Ge", "space_group": "C2/m", "property": "surface energy and work function", "of": {"face": "(0 1 0)", "termination": "Pd5Ge, with Pd5Ge at 2.13 Å beneath it as cut"}, "method": {"name": "r²SCAN on a slab", "program": "dft", "known_error": "In our r²SCAN tests, work functions were 0.2 eV too low on average and up to 0.7 (37 faces of 16 crystals), and five elements' mean surface energies within 21% of measurement; compounds' are untested."}, "notes": ["The surface stress is rough: in our test on one face of a metal, it went from 0.8 to 1.9 N/m with the mesh and the thickness.", "The cut breaks 38.1 Pd–Pd (2.69 to 2.99 Å) and 9.5 Pd–Ge (2.57 Å) bonds per nm², for the two new faces together.", "The slab is bare and stoichiometric. A learned potential (PET-OMat) chose its cut and starting positions, from which r²SCAN relaxed it. A reconstruction may have been missed, and no other thickness was tried."], "caution": "The crystal's structure or ground state is in some doubt; see the notes after the results.", "structure": {"cell": {"a": 9.028, "b": 4.262, "c": 5.405, "beta": 120.54}, "sites": [["Pd", "2a", 0, 0, 0], ["Pd", "4i", 0.309, 0, 0.6758], ["Pd", "4i", 0.3573, 0, 0.2086], ["Ge", "2c", 0, 0, 0.5]], "relaxed_in": "r²SCAN", "starting_structure": "a calculated one from the Alexandria database", "slab": {"atoms": 30, "thickness_A": 10.7, "surface_cell": {"a": 5.41, "b": 7.82, "gamma": 84.0}}}, "values": {"surface_energy_J_per_m2": 1.38, "work_function_eV": 4.92, "tensile_surface_stress_averaged_over_directions_N_per_m": 2.0, "outer_atoms_move_out_from_slab_middle_A": {"Pd": {"least": -0.13, "greatest": 0.1}, "Ge": -0.14}}, "ground_state": {"method": "r²SCAN", "program": "dft", "energy_above_hull_meV_per_atom": 38, "magnetic_order": "none"}, "notes_on_the_results": {"notes": ["The remaining notes are on the crystal's structure and ground state.", "The crystal lies 38 meV per atom above another structure of this formula, one from the Materials Project in space group C2/m too but with its atoms arranged differently."]}, "run_times": {"this_property": ["The learned potential PET-OMat, first guess at the structure, which DFT may not use (6 atoms): 8 s on 4 vCPUs (AMD EPYC).", "The learned potential PET-OMat, screening and relaxations of candidate slabs, 3 runs (at most 112 atoms): from 33 s (1 face) to 2.9 min (14 faces) on 16 vCPUs, summing to 4.0 min.", "r²SCAN relaxation in a fixed cell, 5 runs (cell with vacuum): from 23 s (18 atoms, 81 k-points, 4 steps) to 2.1 min (36 atoms, 40 k-points, 5 steps) on 16 vCPUs, summing to 6.4 min.", "r²SCAN single point, 9 runs: from 15 s (6 atoms, 2,366 k-points) to 2.3 min (30 atoms, 77 k-points, cell with vacuum) on 16 vCPUs, summing to 8.3 min.", "Together these used 5.0 vCPU-hours.", "These runs were for 5 cuts of its faces together."]}}